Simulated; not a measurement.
{"formula": "CsAgCl2", "space_group": "Cmcm", "property": "Seebeck coefficient against doping and temperature", "of": {"carriers": "electrons"}, "method": {"name": "Boltzmann equation at a constant relaxation time, on r²SCAN's bands with spin–orbit coupling and without rVV10", "program": "The DFT code and BoltzTraP2 26.3.1", "known_error": "In our only tests with gaps over 1 eV in r²SCAN, on three oxides and TiCoSb, whose gaps reach 2.2 eV, it fell short of all 14 measured coefficients, typically by a third. Our checks add no k-points between the lines that a note describes, so a value can occasionally be off by several times what they show, above all where many bands cross near an edge, as in a supercell."}, "notes": ["Each mass is that of one parabolic band with as many electrons and the same conductivity or Seebeck coefficient.", "The values without an axis are for grains of all orientations side by side.", "While one sign of carrier conducts, the coefficient depends on how the relaxation time changes with energy, and not on its length. The second set of values has scattering in proportion to the density of states, which in doped crystals missed measurements by more, nearly always falling short, and sometimes had the wrong sign.", "The highest power factor is sought among the dopings of 10¹⁷ to 10²¹ per cm³ that give the coefficient the carriers' own sign, and leave the Fermi level within 0.5 eV of the gap.", "Doping only moves the Fermi level in the static crystal's bands, which is crude at 10²¹ per cm³. Phonon drag and polarons are left out, and whether the crystal can be so doped or so heated isn't calculated.", "The remaining notes are on the crystal's structure and ground state.", "r²SCAN+rVV10 puts Cu's and Ag's filled d levels too high, so such a compound's gap is typically 1 to 2 eV too narrow, and can close."], "caution": "Some of these results are doubtful; see the notes after them.", "values": {"net_doping_per_cm3": [1e+18, 1e+19, 1e+20, 1e+21], "seebeck_coefficient_microvolt_per_K": {"300 K": [-380, -192, -58, null], "600 K": [-471, -276, -108, null], "900 K": [-524, -328, -148, null]}, "seebeck_coefficient_with_scattering_by_density_of_states_microvolt_per_K": {"300 K": [-334, -151, -34, null], "600 K": [-421, -228, -68, null], "900 K": [-471, -275, -99, null]}, "seebeck_coefficient_by_axis_microvolt_per_K": {"a": {"300 K": [-380, -192, -59, null], "600 K": [-472, -277, -110, null], "900 K": [-527, -331, -152, null]}, "b": {"300 K": [-378, -189, -54, null], "600 K": [-465, -270, -99, null], "900 K": [-512, -315, -130, null]}, "c": {"300 K": [-382, -194, -61, null], "600 K": [-475, -281, -115, null], "900 K": [-533, -337, -158, null]}}, "conductivity_over_relaxation_time_1e18_per_ohm_m_s": {"300 K": [0.066, 0.66, 6.1, null], "600 K": [0.063, 0.63, 5.9, null], "900 K": [0.06, 0.6, 5.6, null]}, "conductivity_over_relaxation_time_by_axis_1e18_per_ohm_m_s": {"a": {"300 K": [0.071, 0.7, 6.5, null], "600 K": [0.068, 0.67, 6.4, null], "900 K": [0.065, 0.65, 6.1, null]}, "b": {"300 K": [0.064, 0.63, 5.5, null], "600 K": [0.059, 0.58, 5.2, null], "900 K": [0.054, 0.53, 4.7, null]}, "c": {"300 K": [0.065, 0.64, 6.2, null], "600 K": [0.063, 0.63, 6.1, null], "900 K": [0.062, 0.62, 6.0, null]}}, "fermi_level_above_the_conduction_band_bottom_eV": {"300 K": [-0.05, 0.02, 0.18, null], "600 K": [-0.15, -0.03, 0.16, null], "900 K": [-0.28, -0.1, 0.14, null]}, "conductivity_mass_in_electron_masses": {"300 K": [0.42, 0.43, 0.46, null], "600 K": [0.44, 0.45, 0.48, null], "900 K": [0.47, 0.47, 0.5, null]}, "seebeck_mass_in_electron_masses": {"300 K": [0.41, 0.41, 0.42, null], "600 K": [0.42, 0.42, 0.43, null], "900 K": [0.42, 0.42, 0.43, null]}, "highest_power_factor_over_relaxation_time_1e10_W_per_m_K2_s": {"300 K": 2.6, "600 K": 7.1, "900 K": 12}, "doping_at_that_power_factor_per_cm3": {"300 K": 2e+19, "600 K": 6e+19, "900 K": 1e+20}, "seebeck_coefficient_at_that_power_factor_microvolt_per_K": {"300 K": -132, "600 K": -137, "900 K": -143}, "gap_of_these_bands_eV": 2.85}, "structure": {"cell": {"a": 4.348, "b": 19.109, "c": 5.576}, "sites": [["Cs", "4c", 0, 0.0838, 0.25], ["Ag", "4c", 0, 0.3007, 0.25], ["Cl", "4c", 0, 0.4325, 0.25], ["Cl", "4c", 0, 0.724, 0.25]], "relaxed_in": "r²SCAN+rVV10", "starting_structure": "a measured one from the Crystallography Open Database"}, "ground_state": {"method": "r²SCAN+rVV10", "program": "dft", "energy_above_hull_meV_per_atom": 0, "magnetic_order": "none"}, "notes_on_the_results": {"notes": ["The bands have a gap of 2.85 eV, against a gap of 2.87 eV without spin–orbit coupling.", "Within 0.3 eV of their bottom, the conduction bands have minima at Γ (one valley).", "The sums count the calculated bands' states within 1.2 eV of the band edges, with BoltzTraP2's limit on the Fermi function's argument (fd._FD_XMAX) set to 60. For the second set, our script finds the mean squared velocity at each energy in bins of 0.005 meV, on up to eight randomly shifted k-meshes.", "BoltzTraP2 interpolated the bands from 943 k-points that symmetry leaves distinct, and misses further points near the edges by about 1 meV. The crystal's lattice planes lie up to 9.6 Å apart, so each k-point near a band edge was put on a line of 16 across the zone, at right angles to those planes. As a check, the sums were repeated with lines of half as many, and with a Fourier series that is smoother from one line to the next, each time with other random shifts. That changes the given tables of Seebeck coefficients and conductivities by 1% or less, with a coefficient's size taken as at least 86 μV/K and at most 500.", "A null Seebeck coefficient at one doping is where the Fermi level would lie over 0.5 eV beyond the gap, which wasn't calculated."]}, "run_times": {"this_property": ["r²SCAN single point, 2 runs (8 atoms): 7 s (40 k-points) and 11 s (160 k-points) on 4 vCPUs (AMD EPYC).", "r²SCAN single point with band energies, 4 runs (8 atoms, 40 k-points): from 6 s (bands at 10 k-points) to 14 s (bands at 76 k-points) on 4 vCPUs (AMD EPYC), summing to 37 s.", "r²SCAN+SOC single point with band energies, 3 runs (8 atoms, 40 k-points): from 14 s (bands at 43 k-points) to 27 s (bands at 150 k-points) on 16 vCPUs (AMD EPYC), summing to 65 s.", "r²SCAN+SOC single point with band energies, 3 runs (8 atoms, 40 k-points, bands at 212 k-points): 95 s to 3.6 min each on 4 vCPUs (Intel Xeon), summing to 8.2 min.", "BoltzTraP2, band interpolation and Boltzmann transport, 3 runs (8 atoms, 8 bands): from 12 s (501 irreducible k-points) to 17 s (943 irreducible k-points) on 4 vCPUs (AMD EPYC), summing to 43 s.", "BoltzTraP2, band interpolation and search for valleys (8 atoms, 8 bands, 313 irreducible k-points): 3 s on 4 vCPUs (AMD EPYC).", "Together these used 57 vCPU-minutes."]}}